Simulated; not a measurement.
{"formula": "Bi2GeSe4", "space_group": "R-3m", "property": "lattice thermal conductivity", "of": {"temperature_K": 600}, "method": {"name": "the phonons' Boltzmann equation with three-phonon, four-phonon and isotope scattering, and wave-like tunnelling between branches, on forces from r²SCAN+rVV10", "program": "The DFT code, phono3py 4.13 and FourPhonon 1.3, with our own scripts for the force constants", "known_error": "In our tests near 300 K, some in PBEsol, crystals that were too anharmonic for this method or had imaginary modes came out at 0.3 to 4 times the measured value."}, "notes": ["The crystal is taken as perfectly ordered, and any mixing of its elements on one kind of site, as in a solid solution, would usually lower the conductivity, and greatly if their masses differ widely.", "An element's sites are numbered in the order in which the structure lists them.", "Wavevectors q are in the reciprocal axes of the conventional cell.", "The vibrations are calculated without spin–orbit coupling, which can shift them with such heavy atoms.", "The remaining notes are on the crystal's structure and ground state.", "The ground state's two gaps alone don't show whether spin–orbit coupling has inverted the bands.", "Without spin–orbit coupling, the gap in r²SCAN+rVV10 of a compound of Pb, Bi or Po can be far wider than the real one, as it is in PbTe and Bi₂Te₃.", "With spin–orbit coupling a gap in r²SCAN+rVV10 is usually too narrow, unless the bands are inverted, so it needn't be nearer the real one than the gap without."], "caution": "Some of these results are doubtful; see the notes after them.", "structure": {"cell": {"a": 4.092, "c": 39.115}, "sites": [["Bi", "6c", 0, 0, 0.4237], ["Ge", "3a", 0, 0, 0], ["Se", "6c", 0, 0, 0.1307], ["Se", "6c", 0, 0, 0.2935]], "relaxed_in": "r²SCAN+rVV10", "starting_structure": "a calculated one from the Alexandria database"}, "values": {"conductivity_W_per_m_K": null}, "ground_state": {"method": "r²SCAN+rVV10", "program": "dft", "energy_above_hull_meV_per_atom": 27, "magnetic_order": "none"}, "notes_on_the_results": {"notes": ["The conductivity isn't settled, since at 600 K the calculated widths of its phonons are on average 73.0% of their frequencies, counting none as over 100%, and we trust this perturbation theory only up to 8%. Without four-phonon scattering, whose calculated rates are unsure once they are so high, the mean width would be 38.8%. The fitted force constants give no imaginary phonon.", "Much of the heat would pass by tunnelling between modes, which this method overestimates in a crystal of weakly bound layers, chains or molecules. The solution itself came to 0.32 W/(m K), as a mean over directions. That and the figures below may be far off, and count as no values. In our tests, crystals that were too anharmonic mostly came out at 0.4 to 0.9 times their measured conductivities, but CuI at 4 times. The force constants were fitted to the forces in 114 randomly displaced supercells, with Born charges found by perturbation theory with r²SCAN.", "By direction, the solution came to 0.35 W/(m K) in the plane of a and b, and 0.27 along c. The lowest isn't settled, since much of it is tunnelling between modes, which this method overestimates across weakly bound layers or chains.", "The heat capacity is 1.52 MJ/(m³ K). In displacements as large as classical thermal motion's, the cubic forces are 30% of the harmonic ones. The strongest bonds set that figure, which says little of a loosely held atom. Over all the modes, most of which carry little heat, the phonons' widths are on average 73.0% of their frequencies, and would be 38.8% without four-phonon scattering. Four-phonon collisions make 34% of the scattering of those that carry the heat.", "Half of the heat is carried by phonons below 25 cm⁻¹, and nine tenths below 152, in a spectrum that reaches 186. Half is carried by free paths of over 2.0 nm, in modes that hold 0.32% of the heat capacity. Half is carried by phonons that are faster than 1.6 km/s, and half by those that live longer than 0.76 ps. These medians follow whichever modes still carry the heat, so more scattering can raise them.", "By frequency, in steps of 20 cm⁻¹ from zero, the shares of the heat are 43, 18, 9, 4, 3, 5, 4, 7 and 6%. By branch, counted from the lowest at each wavevector, the first 6 carry 2, 26, 33, 5, 2 and 2%, and the other 15 together 29%.", "These are the 8 modes with the largest shares of the heat on this mesh of 1,521 wavevectors, each with its number of equivalent wavevectors, its frequency, speed and lifetime, and their joint share: branch 3 at q = (0, 0, 1/3), ×2, 7 cm⁻¹, 2.5 km/s, 78 ps, 17.6%; branch 2 at q = (1/13, 0, 1/3), ×6, 14 cm⁻¹, 1.8 km/s, 4.7 ps, 4.7%; branch 2 at q = (1/13, 0, 0), ×6, 15 cm⁻¹, 2.0 km/s, 2.9 ps, 4.4%; branch 3 at q = (0, 0, 2/3), ×2, 14 cm⁻¹, 2.3 km/s, 17 ps, 3.9%; branch 2 at q = (1/13, 0, 2/3), ×6, 15 cm⁻¹, 1.4 km/s, 6.5 ps, 3.1%; branch 3 at q = (1/13, 0, 0), ×6, 25 cm⁻¹, 3.2 km/s, 0.64 ps, 2.3%; branch 2 at q = (0, 1/13, 1/3), ×6, 16 cm⁻¹, 2.0 km/s, 1.8 ps, 2.3%; branch 2 at q = (1/13, 0, 1), ×6, 17 cm⁻¹, 1.4 km/s, 5.8 ps, 2.1%. The modes nearest Γ also stand for the longer waves that the mesh misses, so their shares, and those of the lowest frequencies, depend on the mesh. The four-phonon rates are sampled at random, so the lifetime and share of a mode that is scattered mostly that way can be far off.", "It would be 20% higher without four-phonon scattering, the same with one isotope of each element, and the same by relaxation times, which treat every collision as resisting the flow. Tunnelling between modes gives 84% of it, or 0.27 W/(m K), which is left out of the shares of the heat above. In grains of 100 nm, whose walls scatter every phonon, it is 0.31 W/(m K), or 97% as much. Of the heat in those grains, tunnelling aside, half is carried below 27 cm⁻¹ and nine tenths below 154, and the lowest three branches carry 56%. Tunnelling isn't calculated again for the mean values without four-phonon scattering, with one isotope of each element and in grains, but is held at 0.27 W/(m K).", "By the fitted force constants, the lowest optical mode at Γ is 24 cm⁻¹, moving the atoms mostly perpendicular to c, with 58% of its kinetic energy on Ge and 38% on Se (25% on Se2 and 12% on Se1); and the lowest mode of the waves that double the cell, at q = (0, 0, 3/2), is 10 cm⁻¹, moving the atoms mostly perpendicular to c, with 56% of its kinetic energy on Bi, 28% on Ge and 15% on Se. Under 40 cm⁻¹ the fit can be off by tens of cm⁻¹, and can hide a weak instability.", "At 600 K its phonons are strongly damped. Heat then also shifts their frequencies, which is left out, and can change the value by a third or more.", "In its harmonic spectrum, by frozen waves, a mode at Γ or on the zone's boundary is too soft, beside the calculation's noise, to be sure of its frequency or that it's real."]}, "run_times": {"this_property": ["Drawing of randomly displaced supercells: 1 s on 4 vCPUs (Intel Xeon).", "r²SCAN+rVV10 single point, 116 runs: from 9 s (28 atoms, 12 k-points) to 31 s (35 atoms, 12 k-points) on 16 vCPUs (AMD EPYC), summing to 27 min.", "r²SCAN+rVV10 single point, 2 runs (28 atoms, 2×2×2 k-mesh): 23 to 25 s each on 4 vCPUs (AMD EPYC).", "r²SCAN DFPT permittivity and Born charges with their ground state (7 atoms, 256 k-points, 800-point k-mesh for the density and further k-points of its own for the field's response): 92 s on 16 vCPUs (AMD EPYC).", "phono3py and FourPhonon, phonon Boltzmann transport with three-phonon scattering and randomly sampled four-phonon processes, after a fit of force constants to given forces (7 atoms, 1,521 three-phonon q-points): 3.7 min on 16 vCPUs (AMD EPYC).", "Together these used 8.7 vCPU-hours."]}}